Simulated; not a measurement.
{"formula": "PdSb2O4", "space_group": "P4/ncc", "property": "Mössbauer parameters", "of": {"nucleus": "121Sb"}, "method": {"name": "r²SCAN", "program": "dft", "known_error": "In our tests its isomer shifts missed 16 measured ones by 0.5 mm/s on average, and its quadrupole couplings missed 83 measured ones of various elements, three of them Sb's, by 10% in the median."}, "notes": ["The parameters are for atoms at rest. Velocities are for the γ ray of 37.13 keV. The coupling is eQVzz, for the ground level's tabulated quadrupole moment Q of −543 mb (Stone, IAEA, INDC(NDS)-0833, 2021).", "The isomer shift is against InSb, from the density at the nucleus by a straight line that is fitted to the measured shifts of 16 sites. In our tests that line put InSb itself at +0.47 mm/s, and not at zero. How well it ranks similar crystals hasn't been tested.", "Spin–orbit coupling is left out, which can move the gradients at and beside Sb. In our tests it moved some heavy elements' by next to nothing, and Bi's in Bi₂Se₃ by over half."], "values": {"sites": {"Sb": {"isomer_shift_mm_per_s": -3.7, "quadrupole_coupling_mm_per_s": 15.82, "Vzz_1e21_V_per_m2": -36.1, "asymmetry": 0.47, "Vzz_axis": "at right angles to c"}}}, "structure": {"origin_choice": 2, "cell": {"a": 8.861, "c": 5.578}, "sites": [["Pd", "4c", 0.25, 0.25, 0.0701], ["Sb", "8f", 0.0745, 0.9255, 0.25], ["O", "16g", 0.0595, 0.1223, 0.0713]], "relaxed_in": "r²SCAN", "starting_structure": "a calculated one from the Open Quantum Materials Database"}, "ground_state": {"method": "r²SCAN", "program": "dft", "energy_above_hull_meV_per_atom": 125, "magnetic_order": "none"}, "notes_on_the_results": {"notes": ["By Löwdin's projections, Sb's valence shell holds 1.69 s and 1.92 p electrons, of which the p orbital along the axis of Vzz holds 0.87 electrons, and the two across it 0.53 each on average. These counts move charge from anions to cations, so they compare only between sites with like neighbours, and to about 0.03 electron. In our tests such counts followed large changes of a gradient, but not always those of about 10%. In a few test crystals an s electron was worth about −19 mm/s of shift, and a p electron +1."]}, "run_times": {"this_property": ["r²SCAN single point with electric field gradients, 2 runs (28 atoms): 6 s (128 k-points) and 13 s (250 k-points) on 16 vCPUs (AMD EPYC).", "r²SCAN single point (28 atoms, 192 k-points): 16 s on 16 vCPUs (AMD EPYC).", "Together these used 9.3 vCPU-minutes."]}}